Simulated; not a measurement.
{"material": "amorphous Si₇₃Ge₂₇ oxide", "nominal_atomic_percent": {"Ge": 9.0, "O": 66.67, "Si": 24.33}, "how_its_cells_were_made": "The learned potential PET-MAD-S 1.6 cooled 6 melts of about 100 atoms (starting temperature 4200 to 4500 K) at 93 to 99 K/ps, with its pressure corrected to DFT's, to 45% of their starting temperature, and then to 300 K in a few ps. VASP, in r²SCAN+rVV10 without spin, then relaxed each glass's atoms and volume at 0 K. Springs kept the hot anions from pairing. So fast a quench leaves more disorder than a real glass has, and the composition may really crystallise or unmix.", "cell": "Number 6 of 6. One cell's values scatter about the glass's.", "atoms_in_the_cell": {"Ge": 9, "O": 66, "Si": 24}, "structure": {"method": "A learned potential's quench, last relaxed in r²SCAN+rVV10 by our DFT code.", "cubic_cell_side_angstrom": 11.624, "positions_angstrom": {"Ge": [[0.95, 6.25, 5.07], [9.15, 1.87, 4.08], [6.96, 1.4, 6.35], [4.83, 8.37, 10.02], [2.47, 2.63, 2.57], [4.77, 2.48, 4.59], [5.3, 6.83, 7.08], [2.4, 7.88, 0.47], [1.7, 6.53, 9.56]], "O": [[3.91, 5.96, 6.42], [0.5, 3.56, 11.43], [11.31, 4.54, 6.69], [3.7, 1.76, 3.42], [2.77, 4.78, 0.28], [7.54, 7.55, 1.33], [4.79, 7.92, 8.34], [7.04, 10.03, 0.73], [3.25, 6.9, 1.65], [9.12, 10.1, 7.67], [6.42, 8.89, 3.26], [2.56, 2.22, 0.87], [9.76, 0.85, 8.55], [5.87, 3.66, 3.91], [3.32, 5.82, 9.46], [4.15, 8.46, 4.23], [9.9, 3.17, 4.95], [0.87, 6.91, 6.68], [7.18, 3.71, 9.31], [9.76, 7.71, 6.58], [0.01, 9.41, 7.13], [10.87, 1.57, 0.94], [0.1, 2.76, 8.52], [0.85, 2.2, 3.02], [5.6, 7.23, 11.1], [2.18, 4.15, 7.53], [6.06, 7.84, 5.86], [6.48, 5.64, 7.61], [11.21, 9.03, 3.1], [10.95, 6.15, 4.53], [7.61, 4.88, 2.43], [0.5, 5.36, 9.09], [8.14, 10.95, 9.98], [5.54, 1.12, 5.37], [1.92, 4.84, 5.09], [1.54, 9.09, 1.31], [3.36, 8.7, 10.88], [8.27, 0.99, 5.28], [0.6, 11.31, 2.09], [1.24, 6.95, 11.18], [9.86, 2.76, 10.33], [8.77, 9.7, 2.6], [7.88, 8.34, 10.51], [4.74, 3.84, 8.31], [2.45, 8.95, 6.22], [7.27, 3.25, 0.37], [9.86, 9.89, 5.15], [5.83, 6.35, 3.81], [1.73, 8.08, 8.72], [5.76, 9.85, 10.03], [9.73, 3.91, 1.07], [5.18, 4.39, 10.76], [1.78, 7.42, 4.1], [2.77, 4.36, 2.77], [2.83, 3.2, 10.01], [8.25, 2.36, 2.67], [2.0, 9.95, 3.8], [7.61, 5.64, 11.06], [5.06, 5.0, 1.75], [8.91, 5.37, 5.9], [7.24, 0.41, 7.75], [3.87, 3.3, 5.8], [9.33, 3.26, 7.63], [10.35, 0.79, 3.47], [6.78, 3.11, 6.75], [9.01, 7.64, 4.12]], "Si": [[10.08, 9.31, 6.65], [3.48, 5.29, 1.63], [8.24, 3.61, 1.64], [2.62, 8.71, 4.62], [8.56, 11.39, 8.47], [11.49, 1.07, 2.35], [1.27, 8.39, 7.2], [0.91, 9.82, 2.59], [9.73, 9.08, 3.74], [10.15, 2.4, 8.77], [3.04, 4.59, 6.23], [6.09, 4.98, 3.0], [9.81, 4.06, 6.29], [6.33, 4.06, 7.98], [2.1, 3.37, 11.45], [3.97, 4.32, 9.66], [6.79, 4.24, 10.8], [9.62, 6.7, 5.3], [7.42, 9.04, 1.99], [0.63, 4.19, 7.97], [7.2, 7.15, 11.41], [5.64, 7.89, 4.27], [7.23, 9.84, 10.73], [10.65, 2.96, 0.12]]}}, "density": {"method": "The volume that VASP's r²SCAN+rVV10 gave after the learned potential's quench.", "known_error": "It was 4% from the measured density (root mean square) in 45 oxide glasses and dense films.", "caution": "Some of these results are doubtful; see the notes after them.", "g_per_cm3": 2.52, "notes_on_the_results": {"caution": ["In this cell, 11% of the volume lies over 2.2 Å from any atom, where another cell of this glass has 3%. Such holes can put the density, the conductivity and the dielectric constants far under a dense film's."]}}, "thermal_conductivity": {"method": "Calculated by the harmonic theory of Allen and Feldman, in r²SCAN+rVV10 without spin, by our plane-wave PAW DFT code. That relaxed the cell's atoms again at its volume, to 0.003 eV/Å, and found its force constants by perturbation theory, at 500 eV and Γ. They were interpolated to 4×4×4 wavevectors, with the long-ranged forces of the Born charges. A mode's diffusivity sums its couplings to the others by the heat flux, and we gave that sum's delta function a Gaussian's standard deviation of 1.5 meV, which is four spacings of the lower half of the modes. The modes have Bose–Einstein statistics, and the structure is frozen at every temperature. Anharmonicity, the long free paths of sound waves, any electrons' heat and a film's interfaces are left out.", "known_error": "It usually reads low, and it failed its check on films. For about 55 bulk oxide glasses at room temperature, it gave a median 0.8 of the measured value, and 0.65 to 1.1 for eight in ten. About a quarter of those were measured as diffusivities, which we multiplied by our own heat capacities. For 19 oxide and nitride films the median was 0.8 too, but that range was 0.5 to 1.6, and it predicted the changes between one laboratory's films no better than assuming none. In–Zn and In–Ga–Zn oxides read 0.45 to 0.75, and no oxide of Hf or Zr could be checked. Other temperatures are nearly unchecked, and the cold values can be much lower still, as Si₃N₄'s was at 100 K.", "at_300_k_w_per_m_k": 0.662, "along_x_y_and_z_at_300_k_w_per_m_k": [0.717, 0.484, 0.786], "by_temperature_w_per_m_k": {"100 K": 0.359, "150 K": 0.481, "200 K": 0.561, "250 K": 0.619, "300 K": 0.662, "400 K": 0.724, "500 K": 0.764, "600 K": 0.79}}, "dielectric_response": {"method": "Perturbation theory in r²SCAN+rVV10 by our DFT code, on a shifted 2×2×2 mesh, with the ions' part from the harmonic modes at Γ. One soft mode can dominate that part in a cell.", "known_error": "These weren't themselves checked against measurements. In 356 oxide cells both constants were a median 2% above those of a method in VASP, whose static constant erred by about 25% against measured oxides. That one was 1.6 to 1.8 times too high for five of nine films with much La or Zr, and only 0.4 to 0.6 of the four highest measured constants, those of Nb₂O₅, SrTa₂O₆, LaLuO₃ and a bismuth borate.", "electronic_dielectric_constant": 2.18, "static_dielectric_constant": 3.91, "mean_born_charges_e": {"Ge": 3.13, "O": -1.58, "Si": 3.17}}, "run_times": ["r²SCAN+rVV10 relaxation, perturbation theory with a field and Allen–Feldman sums in our DFT code (99 atoms): 777 s on 16 vCPUs (AMD EPYC)."]}